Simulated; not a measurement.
{"formula": "Sc2NiPdGa4", "space_group": "Amm2", "property": "Bader charges", "method": {"name": "r²SCAN, with Bader's analysis of the density", "program": "our DFT code", "known_error": "In our tests on over 100 crystals, our DFT code's and VASP's mean charges of an element differed by 0.01 e in the median, and by about 0.3 e at most, in perchlorates, where our DFT code's match a calculation with all the electrons."}, "notes": ["Sites are numbered by element in the order of the structure's list, and are given only where an element's atoms differ by 0.05 e or more.", "A Bader charge is not an oxidation state: in a salt it's usually smaller, and in an alloy it also counts how the atoms share the space.", "Our own script averages the atoms' charges, and gives any maximum of the density on a bond between two like atoms of a non-metal or metalloid to those atoms.", "Electrons between the atoms, as in an electride, count as an atom's unless the density has a maximum there."], "structure": {"cell": {"a": 6.448, "b": 4.134, "c": 9.65}, "sites": [["Sc", "2a", 0, 0, 0], ["Sc", "2b", 0.5, 0, 0.1591], ["Ni", "2a", 0, 0, 0.282], ["Pd", "2b", 0.5, 0, 0.8739], ["Ga", "4c", 0.193, 0, 0.71], ["Ga", "4c", 0.291, 0, 0.4446]], "relaxed_in": "r²SCAN", "starting_structure": "a calculated one from the Open Quantum Materials Database"}, "values": {"mean_charges_e": {"Sc": 1.57, "Ni": -0.86, "Pd": -1.29, "Ga": -0.25}, "charges_of_unlike_sites_e": {"Ga1": -0.28, "Ga2": -0.21}, "mean_basin_volumes_Å3": {"Sc": 11.4, "Ni": 16.2, "Pd": 20.8, "Ga": 17.2}}, "ground_state": {"method": "r²SCAN", "program": "our DFT code", "energy_above_hull_meV_per_atom": 11, "magnetic_order": "none"}, "run_times": {"this_property": ["Our DFT code, r²SCAN single point with Bader charges (8 atoms, 750 k-points): 63 s on 4 vCPUs (AMD EPYC)."]}}